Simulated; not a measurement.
{"formula": "La3RhSn3", "space_group": "C2/m", "property": "magnetic ground state among collinear orders", "method": {"name": "r²SCAN", "program": "dft", "known_error": "On metals with no moment on V to Ni or in an f shell in our tests, it told rightly whether a magnet has a net moment or is an antiferromagnet in 4 of 7, gave moments to 7 of 18 that have no magnetic order, and made weak magnets' moments several times too large. Its competing phases and elements may have used any of our builds. Put on one zero, their energies agreed within 0.13 meV per atom in nine of ten, but about one magnetic run in fifty ended in another state."}, "notes": ["The moments are spins alone, and a site's is that within a sphere whose radius is about 0.4 of its atom's shortest bond.", "A label such as La2 counts that element's sites, in the structure's order.", "The values with spin–orbit coupling rest on a further run, with no atom moved and the spins started along c. All the others leave it out.", "r²SCAN can give a metal moments that are too large, or that the real one lacks, and can choose the wrong order."], "caution": "Some of these results are doubtful; see the notes after them.", "structure": {"cell": {"a": 11.664, "b": 4.684, "c": 15.613, "beta": 109.58}, "sites": [["La", "4i", 0.0226, 0, 0.3839], ["La", "4i", 0.1017, 0, 0.9219], ["La", "4i", 0.2448, 0, 0.2427], ["Rh", "4i", 0.2478, 0, 0.6141], ["Sn", "4i", 0.3448, 0, 0.466], ["Sn", "4i", 0.383, 0, 0.9222], ["Sn", "4i", 0.4629, 0, 0.7606]], "relaxed_in": "r²SCAN", "starting_structure": "a calculated one from the Alexandria database"}, "values": {"magnetic_order": "antiferromagnetic", "kind_of_order_is_decided_in_this_method": false, "net_moment_μB_per_formula_unit": 0.0, "site_moments_μB": {"La2": [0.21, -0.21], "La3": [0.07, -0.07], "Rh": [0.03, -0.03]}, "with_spin_orbit": {"sizes_of_spin_moments_μB": {"La": {"from": 0.01, "to": 0.21}}}, "without_it_on_the_same_k_points": {"sizes_of_spin_moments_μB": {"La": {"from": 0.01, "to": 0.21}}}, "list_of_orders": [{"order": "the ground state's order (spins opposed in all of the La2–La2 pairs at 12.58 Å)", "energy_meV_per_magnetic_atom": -2.2}, {"order": "parallel spins", "energy_meV_per_magnetic_atom": 0}, {"order": "no moments", "energy_meV_per_magnetic_atom": 56}]}, "ground_state": {"method": "r²SCAN", "program": "dft", "energy_above_hull_meV_per_atom": 33}, "notes_on_the_results": {"notes": ["By their coarse meshes of k-points, the list's energies can be several meV off.", "The magnetic order is undecided, since the lowest states are too close to rank with confidence. One of them has a net moment of 0.9 μB per formula unit, and the values are for another. Spins are parallel out to 12.22 Å, and opposed in 1/5 of the La2–La2 pairs at 12.57 Å and in none at 12.84 Å. The spins form (001) layers 2.3 to 12.4 Å apart, two up and two down.", "This is the lowest state found from 13 collinear starts. The list's distances and energies, per magnetic atom, are from rougher runs with fewer k-points, on the structure relaxed from parallel spins. With the full k-points, and relaxed only where that promised a gain, this state lies 1.1 meV per magnetic atom below parallel spins. Relaxing this order promised next to no gain, so its structure is the one to which the parallel start relaxed. The atoms that count as magnetic here are 1/3 of the La."]}}